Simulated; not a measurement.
{"formula": "MgPt4Al3", "space_group": "Pmma", "property": "relaxed structure and formation energy", "method": {"name": "r²SCAN", "program": "our DFT code", "known_error": "On alloys and other crystals with few anions or none in our tests, it missed measured formation enthalpies by 0.05 eV per atom and volumes by 1.5% on average. Its competing phases and elements may have used any of our builds. Put on one zero, their energies agreed within 0.13 meV per atom in nine of ten, but about one magnetic run in fifty ended in another state."}, "notes": ["A learned potential took the relaxation's first steps, and DFT finished it. No distortion of lower symmetry was looked for, except any that an order of spins or orbitals brings, so the crystal may be unstable against one.", "The values with spin–orbit coupling rest on a further run, with no atom moved. All the others leave it out. In our tests on six compounds, our DFT code and VASP differed by 0.01 eV per atom on average in the coupling's effect on the formation energy.", "The hull is built from a list of measured and predicted phases of these elements, in the same method. Most of those were relaxed by a learned potential and then loosely by DFT, which in a few left the potential's cell as it was.", "In our tests the cohesive energies of 22 transition metals missed by 0.4 eV per atom on average, and a compound carries its elements' errors in proportion.", "The states at the Fermi level are averaged over about 0.1 eV.", "A label such as Pt1 counts that element's sites, in the structure's order.", "The formation energy is relative to hcp Mg, fcc Pt and fcc Al.", "Our list of phases has no other structure of this formula, so none was compared."], "structure": {"cell": {"a": 8.998, "b": 5.695, "c": 4.557}, "sites": [["Mg", "2a", 0, 0, 0], ["Pt", "4h", 0, 0.2547, 0.5], ["Pt", "4k", 0.25, 0.2555, 0.07], ["Al", "2b", 0, 0.5, 0], ["Al", "2e", 0.25, 0, 0.5616], ["Al", "2f", 0.25, 0.5, 0.5694]], "relaxed_in": "r²SCAN", "before_relaxation": {"source": "a calculated one from the Alexandria database", "space_group": "Pmma", "cell": {"a": 9.068, "b": 5.754, "c": 4.579}, "sites": [["Mg", "2a", 0, 0, 0], ["Pt", "4h", 0, 0.255, 0.5], ["Pt", "4k", 0.25, 0.2557, 0.0604], ["Al", "2b", 0, 0.5, 0], ["Al", "2e", 0.25, 0, 0.5538], ["Al", "2f", 0.25, 0.5, 0.5602]]}}, "values": {"formation_energy_eV_per_atom": -1.002, "energy_above_hull_meV_per_atom": 66, "cohesive_energy_eV_per_atom": 5.4, "band_gap_eV": 0.0, "states_at_fermi_level_per_eV_per_atom": 0.25, "unenhanced_sommerfeld_coefficient_mJ_per_K2_per_mol_of_atoms": 0.58, "density_g_per_cm3": 12.59, "volume_Å3_per_atom": 14.6, "magnetic_order": "none", "formation_energy_with_spin_orbit_eV_per_atom": -0.969, "band_gap_with_spin_orbit_eV": 0.0, "states_at_fermi_level_with_spin_orbit_per_eV_per_atom": 0.25, "dimensions_of_bonding": 3, "is_polar": false, "nearest_neighbours_Å": {"Pt–Al": 2.66, "Mg–Pt": 2.7}, "neighbours": {"Mg": "8 Pt at 2.70 Å and 4 Al (2 at 2.85 and 2 at 3.01 Å)", "Pt1": "6 Al (4 at 2.67 and 2 at 2.69 Å), 2 Mg at 2.70 Å and 4 Pt (1 at 2.79, 1 at 2.90 and 2 at 2.98 Å) [cuboctahedron]", "Pt2": "6 Al (2 at 2.66, 3 at 2.67 and 1 at 2.74 Å), 2 Mg at 2.70 Å and 4 Pt (1 at 2.79, 1 at 2.91 and 2 at 2.98 Å) [anticuboctahedron]", "Al1": "8 Pt (4 at 2.66 and 4 at 2.67 Å), 2 Mg at 2.85 Å and 2 Al at 2.99 Å [cuboctahedron]", "Al2": "8 Pt (2 at 2.67, 4 at 2.69 and 2 at 2.74 Å), 2 Al at 2.85 Å and 2 Mg at 3.01 Å", "Al3": "8 Pt at 2.67 Å and 4 Al (2 at 2.85 and 2 at 2.99 Å) [anticuboctahedron]"}, "lowest_mixture_of_other_formulas": [{"formula": "PtAl", "space_group": "P2_13", "share_of_atoms": 0.5, "formation_energy_eV_per_atom": -1.11, "structure_is_from": "the Materials Project"}, {"formula": "MgPt2Al", "space_group": "P4/mmm", "share_of_atoms": 0.5, "formation_energy_eV_per_atom": -1.027, "structure_is_from": "Alexandria"}], "energy_above_that_mixture_meV_per_atom": 66}, "notes_on_the_results": {"notes": ["No lower state came from starting with parallel spins."]}, "run_times": {"relaxation_and_ground_state": ["The learned potential PET-MAD, first guess at the structure, which DFT may not use (16 atoms): 14 s on 4 vCPUs (AMD EPYC).", "Our DFT code, r²SCAN single point, 2 runs (16 atoms): 23 s (48 k-points, spin-polarised) and 23 s (144 k-points, light settings) on 4 vCPUs (Intel Xeon).", "Our DFT code, r²SCAN single point, 3 runs (16 atoms): from 10 s (144 k-points, spin-polarised, light settings) to 12 s (378 k-points) on 16 vCPUs, summing to 33 s.", "Our DFT code, r²SCAN relaxation, 2 runs (16 atoms, 5 steps): 13 s (180 k-points) and 25 s (378 k-points) on 16 vCPUs (AMD EPYC).", "Our DFT code, r²SCAN single point with band energies (16 atoms, 180 k-points, bands at 170 k-points): 12 s on 16 vCPUs (Intel Xeon).", "Our DFT code, r²SCAN single point with density of states (16 atoms, 108 k-points, 864-point k-mesh for the density of states): 14 s on 16 vCPUs (AMD EPYC).", "Our DFT code, r²SCAN+SOC single point with density of states (16 atoms, 108 k-points, 864-point k-mesh for the density of states): 36 s on 16 vCPUs (Intel Xeon).", "Together these used 39 vCPU-minutes."]}}